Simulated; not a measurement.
{"title": "On fluorinated wurtzite ZnO(10-10), with 11.9 F per nm², Zn(acac)₂ hands one acac to one Zn atom, and leaves with one of the surface's halogen atoms", "sort": "barrier of a ligand exchange", "process": "A model of a step in thermal atomic layer etching. Materials and reagents are varied systematically, so this pair needn't be a known or workable etch.", "equation": "F* + Zn(acac)₂ → acac* + ZnF(acac)", "notation": "A star marks what is bound to the surface. Each gas is the one written molecule, though some would condense or form dimers, as those of Al and Ga do strongly. acac is acetylacetonate.", "surface": "fluorinated wurtzite ZnO(10-10), with 11.9 F per nm². The reacting atom is one of the top Zn atoms, chosen for its bonds to F. It starts with 4 F and 1 O as neighbours, of which no F is terminal. Only paths that hand the ligand to that atom were searched.", "series": [{"series": "On fluorides and fluorinated surfaces, Zn(acac)₂ hands one acac to a metal atom, and leaves with one of the surface's halogen atoms", "what_changes": "the surface", "here": "fluorinated wurtzite ZnO(10-10), with 11.9 F per nm²"}, {"series": "On fluorinated wurtzite ZnO(10-10), with 11.9 F per nm², a reagent hands one acac to one Zn atom, and leaves with one of the surface's halogen atoms", "what_changes": "the reagent", "here": "Zn(acac)₂"}, {"series": "On fluorinated wurtzite ZnO(10-10), with 11.9 F per nm², ZnL₂ hands one L to one Zn atom, and leaves with one of the surface's halogen atoms", "what_changes": "the ligand L", "here": "acac"}], "method": {"slab": "The slab was cut from the bulk crystal, with 4 bilayers, of which the lowest 2 are held. Some of the top layer's O were each exchanged for two F, at places that were sought with the learned potential PET-MAD and ranked in r²SCAN+rVV10. That layer is an oxyfluoride, with about a quarter of the F below the surface. Its back has the same ending, which is held too. For this record DFT relaxed all but the 72 held atoms of the slab's 144 (Zn₆₄O₄₈F₃₂), in a periodic cell of 12.23 by 12.23 Å at 116° (1.34 nm²) that is 32.5 Å high.", "dft": "Plane-wave PAW DFT, with a cutoff of 570 eV (around which the plane waves fade out), the Γ point alone, Gaussian smearing of 0.02 eV and a dipole correction. Each gas is one molecule in a box, at the same cutoff. Structures were converged on r²SCAN+rVV10's own forces, to 0.03 eV/Å unless a doubt says otherwise, by our optimiser, in which a learned potential only chooses the next point. Each energy is then a single point with a search for lower electronic states, magnetic ones included. The values in HSE06-D3(BJ), rev-vdW-DF2 and RPBE are such single points on r²SCAN+rVV10's structures, and not those methods' own minima or saddles. RPBE has no dispersion term, so can put a state that dispersion binds, as it does a large adsorbed molecule, far too high.", "search": "Paths were searched with the potential PET-MAD (PET-MAD-S 1.6, learned from r²SCAN without spin), with D3(BJ) added. From 64 choices of reacting atoms it relaxed 216 poses with the bonds half made, tried to climb from 44 of them to saddles, and drove the bonds from 52 other starts, and found 11 paths, repeats included. The choices were of these sorts: Zn goes to a bridging F of the same Zn atom; Zn goes to a bridging F that isn't bonded to that Zn atom. 3 of the lowest paths were then tried in the DFT run that was kept. The record gives one that runs downhill from the gas if there is one, and otherwise the lowest, preferring those without side reactions. Each saddle has a negative curvature in DFT, and was followed down on both sides. A lower path, or another reaction altogether, may exist. Any barrier between the gas and the path's start wasn't searched for in DFT. Where a path's products lie above its saddle, it was ranked mostly by their energy in the potential. The potential also searched for deeper bound states, from about 30 starts in which the ligand had already passed. DFT relaxed the adsorbed complex from a given start, which one of this case's own DFT runs had met and passed over. DFT relaxed the deeper bound state itself from a given start, which one of this case's own DFT runs had met and passed over.", "zero_point_terms": "They are harmonic, from the vibrations of 14 atoms at and around the reacting bonds, with all the others held. None is given for a value whose free molecule isn't wholly among those atoms.", "warnings": "The optimiser's points go through the program's interface for dynamics, which can warn of a trajectory's energy whenever the search jumps to an unrelated structure. A real change of electronic state at a given structure shows against its single point, and is then listed as a doubt."}, "known_errors": ["This sort missed our check against the temperatures at which chlorosilanes begin to exchange Cl for F on fluoride powders, which tests only an order. Over 14 cases, the path's highest point over the free reagent in r²SCAN+rVV10 put 16 of 22 like pairs (73%) in the measured order, where the mark was 75% and chance gives 50%. No other reagent or sort of surface was tested. Si(CH₃)₄, which doesn't react, lay above SiCl₄ on 5 of the 5 fluorides that have both values, where the mark was 5 of 6. No single step's measured barrier was found.", "A search with twice the effort and another seed led DFT to a highest saddle or a product over 0.1 eV lower in 8 of 28 repeated cases (by up to 1.19 eV), and to another sort of outcome in 3. On bare oxides alone, it found a lower one in 4 of 7. A finer k-mesh changed 14 cases' energies by 0.003 eV on average (0.4% of their mean size), and by at most 0.01.", "Molecules and crystals passed our check of the changes between like cases, against measured or tabulated enthalpies, which include the vibrations that these energies lack. r²SCAN+rVV10's mean errors, with their shares of the enthalpies' mean size, were 0.17 eV (5%) for 19 sublimations of halides, 0.10 eV (9%) for 13 gaseous dimers and adducts, 0.31 eV (33%) for 9 gas reactions that each exchange two to four F for Cl (half of it from InF₃ alone) and 0.33 eV (35%) for 4 reactions that form gaseous acetylacetonates. In the first two groups its values mostly lie above the enthalpies. On r²SCAN+rVV10's structures the four shares were 4, 8, 50 and 52% in HSE06-D3(BJ); 11, 10, 39 and 46% in rev-vdW-DF2; 43, 42, 41 and 53% in RPBE; 4, 5, 35 and 24% in ωB97M-V.", "Energies are electronic ones, extrapolated to no smearing, with no zero-point, thermal or entropy terms and no spin–orbit coupling. They hold for this slab and coverage, and the slab's size wasn't varied for this case."], "doubts": ["Some of these results are doubtful; see the notes after them."], "reacting_bonds": {"site_and_mechanism": "Zn goes to a bridging F of the same Zn atom", "bonds_to_form": ["O166–Zn131", "Zn145–F144"], "bonds_to_break": ["Zn145–O160", "Zn145–O166"], "bonds_free_to_break_or_stay": ["F144–Zn131"]}, "outcome": "Three saddles were found on the path. This path's largest rise is from the path's end to the products apart. Off this path, a larger rise is the leaving molecule's desorption (with any later settling of the surface), after the exchange, from the most strongly bound state that was found.", "values": [{"quantity": "barrier", "definition": "The energy of saddle 1 less that of the adsorbed complex. It's the path's largest rise from a minimum to a later saddle. The path itself starts 0.48 eV above the latter, and no barrier between those two was calculated. Each method takes its own largest such value, among the sound states that it calculated, so in RPBE it's from the adsorbed complex to saddle 3.", "eV": {"r²SCAN+rVV10": 0.86, "HSE06-D3(BJ)": 0.84, "rev-vdW-DF2": 0.83, "RPBE": 0.75}, "agreement": "The slab's 3 methods with dispersion span 0.03 eV, or 3% of r²SCAN+rVV10's value.", "zero_point_term_to_add_eV": {"r²SCAN+rVV10": -0.01}}, {"quantity": "saddle's energy from the gas", "definition": "The energy of saddle 1 less that of the reactants apart. It's negative where the saddle lies below the gas's level. Each method takes its own largest such value, among the sound states that it calculated, so in RPBE it's from the reactants apart to saddle 3.", "eV": {"r²SCAN+rVV10": -0.93, "HSE06-D3(BJ)": -0.71, "rev-vdW-DF2": -0.42, "RPBE": 1.55}, "agreement": "The slab's 3 methods with dispersion agree on the sign, and span 0.51 eV, or 55% of r²SCAN+rVV10's value. RPBE, without dispersion, has the opposite sign to r²SCAN+rVV10."}, {"quantity": "reverse barrier", "definition": "The energy of saddle 1 less that of the path's end. It's the largest such rise on the way back from the path's end. Each method takes its own largest such value, among the sound states that it calculated, so in RPBE it's from intermediate 3 to saddle 2.", "eV": {"r²SCAN+rVV10": 1.23, "HSE06-D3(BJ)": 0.93, "rev-vdW-DF2": 0.85, "RPBE": 0.15}, "agreement": "The slab's 3 methods with dispersion span 0.38 eV, or 31% of r²SCAN+rVV10's value.", "zero_point_term_to_add_eV": {"r²SCAN+rVV10": -0.01}}, {"quantity": "largest rise", "definition": "Each method's own largest rise from one state to a later one, between the reactants and the products, among the path's states that it calculated. In r²SCAN+rVV10 it's from the path's end to the products apart.", "eV": {"r²SCAN+rVV10": 2.21, "HSE06-D3(BJ)": 1.78, "rev-vdW-DF2": 1.46, "RPBE": 1.71}, "agreement": "The slab's 3 methods with dispersion span 0.75 eV, or 34% of r²SCAN+rVV10's value."}, {"quantity": "adsorption energy", "definition": "The energy of the adsorbed complex less that of the reactants apart. It's negative where the gas binds. That state is a chemically bound adduct, with Zn145–F139 formed. Only places near the reacting sites were searched.", "eV": {"r²SCAN+rVV10": -1.79, "HSE06-D3(BJ)": -1.56, "rev-vdW-DF2": -1.26, "RPBE": 0.81}, "agreement": "The slab's 3 methods with dispersion agree on the sign, and span 0.53 eV, or 30% of r²SCAN+rVV10's value. RPBE, without dispersion, has the opposite sign to r²SCAN+rVV10."}, {"quantity": "reaction energy", "definition": "The energy of the products apart less that of the reactants apart. It's negative where the step releases energy. The surface after was relaxed from this path's end, and may not be in its lowest form.", "eV": {"r²SCAN+rVV10": 0.05, "HSE06-D3(BJ)": 0.14, "rev-vdW-DF2": 0.18, "RPBE": 1.14}, "agreement": "The slab's 3 methods with dispersion agree on the sign, and span 0.13 eV. RPBE, without dispersion, has the same sign as r²SCAN+rVV10."}, {"quantity": "reaction energy before anything leaves", "definition": "The energy of the path's end less that of the reactants apart.", "eV": {"r²SCAN+rVV10": -2.16, "HSE06-D3(BJ)": -1.64, "rev-vdW-DF2": -1.28, "RPBE": 1.71}, "agreement": "The slab's 3 methods with dispersion agree on the sign, and span 0.88 eV, or 41% of r²SCAN+rVV10's value. RPBE, without dispersion, has the opposite sign to r²SCAN+rVV10."}, {"quantity": "desorption energy of what leaves", "definition": "The energy of the products apart less that of the path's end. It includes the surface's relaxation afterwards, and no barrier to it was searched for.", "eV": {"r²SCAN+rVV10": 2.21, "HSE06-D3(BJ)": 1.78, "rev-vdW-DF2": 1.46, "RPBE": -0.58}, "agreement": "The slab's 3 methods with dispersion agree on the sign, and span 0.75 eV, or 34% of r²SCAN+rVV10's value. RPBE, without dispersion, has the opposite sign to r²SCAN+rVV10."}, {"quantity": "reaction energy once the surface has settled", "definition": "The same equation's energy, with the surface after in the lowest form that was found for the ligand on that atom. It was relaxed by DFT, at a cutoff of 570 eV throughout, and no path to it was calculated. This record's doubts don't cover that form. In that form, 1 of the surface's own O has changed site. That state's energy includes this, on which the methods can differ much.", "eV": {"r²SCAN+rVV10": -0.66, "rev-vdW-DF2": -0.47, "RPBE": 0.65, "HSE06-D3(BJ)": -0.5, "ωB97M-V": -0.74}, "agreement": "The slab's 4 methods with dispersion agree on the sign, and span 0.27 eV, or 41% of r²SCAN+rVV10's value. RPBE, without dispersion, has the opposite sign to r²SCAN+rVV10."}, {"quantity": "energy of the deepest bound state that was found", "definition": "From the reactants apart. DFT relaxed it from a given start. The way into it wasn't calculated. In it the exchange is done, and the molecule that is to leave is still adsorbed. It has the bonds O126–Zn145 2.03, Zn130–O166 2.14, Zn131–O152 1.99, Zn133–F144 2.04, Zn133–O146 1.92, Zn133–O152 2.12, F144–Zn145 1.90, Zn145–O160 1.92 and Zn145–O166 1.99 Å. Zn133 has moved 1.6 Å.", "eV": {"r²SCAN+rVV10": -2.42, "HSE06-D3(BJ)": -2.12, "rev-vdW-DF2": -1.82, "RPBE": 0.56}, "agreement": "The slab's 3 methods with dispersion agree on the sign, and span 0.60 eV, or 25% of r²SCAN+rVV10's value. RPBE, without dispersion, has the opposite sign to r²SCAN+rVV10."}, {"quantity": "rise from that state", "definition": "The energy of the leaving gas and the surface after the step, less that state's. It is the leaving molecule's desorption (with any later settling of the surface), after the exchange, from the most strongly bound state that was found. It matters only if the molecule reaches that state. The other values count from the path's own states.", "eV": {"r²SCAN+rVV10": 2.46, "HSE06-D3(BJ)": 2.26, "rev-vdW-DF2": 2.0, "RPBE": 0.58}, "agreement": "The slab's 3 methods with dispersion span 0.46 eV, or 19% of r²SCAN+rVV10's value."}], "notes": ["Where two minima follow each other on the path, the saddle between them wasn't located. They can differ in conformation or in bonding.", "The potential also found a route to the products apart with no saddle, whose top it puts at +0.0 eV, so the gas may be able to leave without crossing this one.", "The bond Zn145–F144 is already made at the path's start, so the reagent is chemically bound there, and any barrier to that bond's forming is unknown.", "The first search's path had its top at -0.93 eV from the reactants apart in r²SCAN+rVV10, and a saddle at which none of the step's bonds was clearly changing. So the search was repeated from another seed. That gave a path whose saddles and end reach -1.49 eV, and whose reaction energy is +0.28 eV. It may have had no saddle, or a higher start. It was less sound or not clearly better, so this record gives the first. The first's reaction energy is +0.05 eV.", "No rate is given, since the barrier or the vibrations that were calculated don't support one."], "states": {"about": "All of these are r²SCAN+rVV10's, unless a key names another method. An atom's number is its place in the cell, and a bonded neighbour is any atom within about 1.3 times the sum of the covalent radii, which at a saddle can be a mere contact. Energies count from the surface before the step, with any arriving gas far away. An imaginary wavenumber is from DFT's curvature along a direction that the optimiser's model gave, so its size is a lower limit. Stiff vibrations are the harmonic ones above 1300 cm⁻¹, of the atoms around the reacting bonds alone. A slab's gap and edges are those of the whole thin slab at its k-points, surface states and underside included, so they aren't the material's own. Where a molecule has no bound empty level, its LUMO is a state of its box. The dipole is the whole cell's, and is positive where its positive end is on top.", "in_order": [{"state": "the surface before the step", "is": "a minimum", "lengths_Å": {"F144–Zn131": 1.94}, "bonded_neighbours_Å": {"Zn131": "F139 1.92, F144 1.94, F122 2.08, F107 2.23, O117 2.01", "F144": "Zn131 1.94, Zn133 1.94"}, "bader_charges_e": {"Zn131": 1.46, "F144": -0.74}, "gap_eV": {"r²SCAN+rVV10": 1.79, "HSE06-D3(BJ)": 3.08}, "band_edges_from_the_vacuum_eV": {"r²SCAN+rVV10": {"highest_filled": -7.93, "lowest_empty": -6.14}, "HSE06-D3(BJ)": {"highest_filled": -8.88, "lowest_empty": -5.8}}, "dipole_e_Å": -0.04}, {"state": "the arriving gas", "is": "a molecule of ZnC₁₀H₁₄O₄", "lengths_Å": {"Zn145–O160": 1.93, "Zn145–O166": 1.93}, "stiff_vibrations_per_cm": [1428, 1567], "bonded_neighbours_Å": {"Zn145": "O160 1.93, O146 1.93, O152 1.93, O166 1.93", "O160": "C161 1.27, Zn145 1.93", "O166": "C164 1.27, Zn145 1.93"}, "bader_charges_e": {"Zn145": 1.39, "O160": -1.23, "O166": -1.23}, "homo_lumo_gap_eV": {"r²SCAN+rVV10": 3.69, "HSE06-D3(BJ)": 4.59}}, {"state": "the adsorbed complex", "is": "a minimum off the path, the lowest that was found with the gas whole, which may lie at another site", "energy_eV": -1.79, "lengths_Å": {"Zn145–O160": 2.06, "Zn145–O166": 1.95, "O160–Zn136": 1.97, "O146–Zn131": 1.99}, "stiff_vibrations_per_cm": [1347, 1559], "bonded_neighbours_Å": {"Zn131": "F144 1.98, F122 2.15, F107 2.22, F139 2.22, O146 1.99, O117 2.02", "Zn136": "O128 1.89, O160 1.97, F141 1.89, F139 2.03", "Zn145": "O152 1.92, O166 1.95, O160 2.06, O146 2.08, F139 2.06", "O146": "C147 1.30, Zn131 1.99, Zn145 2.08", "O160": "C161 1.32, Zn136 1.97, Zn145 2.06", "O166": "C164 1.26, Zn145 1.95"}, "bader_charges_e": {"Zn131": 1.46, "Zn136": 1.4, "Zn145": 1.42, "O146": -1.25, "O160": -1.24, "O166": -1.22, "sum over the atoms from the gas": 0.18}, "gap_eV": {"r²SCAN+rVV10": 1.43, "HSE06-D3(BJ)": 2.33}, "dipole_e_Å": 1.2, "other_bonds_since_the_reactants": "O128–Zn134, Zn131–O146, Zn136–O160 and F139–Zn145 formed, and O120–Zn136 parted"}, {"state": "the path's start", "is": "a minimum", "energy_eV": -1.31, "lengths_Å": {"O166–Zn131": 2.12, "Zn145–F144": 2.17, "Zn145–O160": 1.97, "Zn145–O166": 2.01, "F144–Zn131": 1.97}, "other_bonds_since_the_reactants": "Zn133–O146 formed"}, {"state": "saddle 1", "is": "a saddle", "energy_eV": -0.93, "lengths_Å": {"O166–Zn131": 2.0, "Zn145–F144": 1.99, "Zn145–O160": 1.92, "Zn145–O166": 3.87, "F144–Zn131": 2.06}, "angles_deg": {"Zn145–O166–Zn131": 77, "F144–Zn131–O166": 86, "O160–Zn145–F144": 85, "O166–Zn145–F144": 43, "Zn131–F144–Zn145": 153}, "imaginary_wavenumber_per_cm": 34, "stiff_vibrations_per_cm": [1395, 1539], "bonded_neighbours_Å": {"Zn131": "F139 1.96, F144 2.06, F122 2.13, F107 2.29, O166 2.00, O117 2.07", "F144": "Zn145 1.99, Zn131 2.06, Zn133 2.13", "Zn145": "O152 1.89, O160 1.92, O146 1.92, F144 1.99", "O160": "C161 1.28, Zn145 1.92", "O166": "C164 1.27, Zn131 2.00"}, "bader_charges_e": {"Zn131": 1.48, "F144": -0.77, "Zn145": 1.4, "O160": -1.24, "O166": -1.26}, "gap_eV": {"r²SCAN+rVV10": 1.08, "HSE06-D3(BJ)": 1.91}, "dipole_e_Å": 1.03}, {"state": "intermediate 1", "is": "a minimum", "energy_eV": -1.75, "lengths_Å": {"O166–Zn131": 2.0, "Zn145–F144": 2.3, "Zn145–O160": 2.07, "Zn145–O166": 4.61, "F144–Zn131": 2.02}, "other_bonds_since_the_reactants": "F106–Zn133, F107–Zn136, Zn115–F144, O125–Zn145 and Zn133–O160 formed, and F106–Zn130, F107–Zn131 and Zn133–F144 parted"}, {"state": "intermediate 2", "is": "a minimum", "energy_eV": -1.75, "lengths_Å": {"O166–Zn131": 2.0, "Zn145–F144": 2.25, "Zn145–O160": 2.08, "Zn145–O166": 4.64, "F144–Zn131": 2.03}, "bonded_neighbours_Å": {"Zn131": "F139 1.97, F144 2.03, F122 2.11, O166 2.00, O117 2.11", "F144": "Zn131 2.03, Zn115 2.10, Zn145 2.25", "Zn145": "O152 1.89, O125 1.98, O146 2.01, O160 2.08, F144 2.25", "O160": "C161 1.31, Zn145 2.08, Zn133 2.10", "O166": "C164 1.26, Zn131 2.00"}, "bader_charges_e": {"Zn131": 1.47, "F144": -0.77, "Zn145": 1.39, "O160": -1.26, "O166": -1.24}, "gap_eV": {"r²SCAN+rVV10": 1.29, "HSE06-D3(BJ)": 2.14}, "dipole_e_Å": 1.16, "other_bonds_since_the_reactants": "F106–Zn133, F107–Zn136, Zn115–F144, O125–Zn145 and Zn133–O160 formed, and F106–Zn130, F107–Zn131 and Zn133–F144 parted"}, {"state": "saddle 2", "is": "a saddle", "energy_eV": -1.7, "lengths_Å": {"O166–Zn131": 2.02, "Zn145–F144": 2.1, "Zn145–O160": 2.16, "Zn145–O166": 4.83, "F144–Zn131": 2.42}, "angles_deg": {"Zn145–O166–Zn131": 37, "F144–Zn131–O166": 152, "O160–Zn145–F144": 80, "O166–Zn145–F144": 63, "Zn131–F144–Zn145": 99}, "imaginary_wavenumber_per_cm": 67, "stiff_vibrations_per_cm": [1323, 1554], "bonded_neighbours_Å": {"Zn131": "F139 1.96, F122 2.04, O166 2.02, O117 2.13, O160 2.15", "F144": "Zn115 2.05, Zn145 2.10", "Zn145": "O152 1.91, O146 1.99, O125 2.01, O160 2.16, F144 2.10", "O160": "C161 1.33, Zn131 2.15, Zn145 2.16, Zn133 2.18", "O166": "C164 1.26, Zn131 2.02"}, "bader_charges_e": {"Zn131": 1.46, "F144": -0.78, "Zn145": 1.39, "O160": -1.26, "O166": -1.24}, "gap_eV": {"r²SCAN+rVV10": 1.18, "HSE06-D3(BJ)": 2.03}, "dipole_e_Å": 1.14, "other_bonds_since_the_reactants": "F106–Zn133, Zn115–F144, O125–Zn145 and Zn133–O160 formed, and F106–Zn130, F107–Zn131 and Zn133–F144 parted"}, {"state": "intermediate 3", "is": "a minimum", "energy_eV": -1.88, "lengths_Å": {"O166–Zn131": 1.98, "Zn145–F144": 2.09, "Zn145–O160": 2.19, "Zn145–O166": 5.02, "F144–Zn131": 3.33}, "stiff_vibrations_per_cm": [1318, 1549], "bonded_neighbours_Å": {"Zn131": "O166 1.98, O117 2.07, O160 2.23, F139 1.99, F122 2.01, F107 2.31", "F144": "Zn132 2.06, Zn145 2.09, Zn115 2.12", "Zn145": "O152 1.92, O146 1.98, O125 2.04, O160 2.19, F144 2.09", "O160": "C161 1.33, Zn145 2.19, Zn133 2.21, Zn131 2.23", "O166": "C164 1.26, Zn131 1.98"}, "bader_charges_e": {"Zn131": 1.47, "F144": -0.78, "Zn145": 1.4, "O160": -1.25, "O166": -1.24}, "gap_eV": {"r²SCAN+rVV10": 1.14, "HSE06-D3(BJ)": 1.98}, "dipole_e_Å": 1.11, "other_bonds_since_the_reactants": "F106–Zn133, Zn115–F144, O125–Zn145, Zn131–O160, Zn132–F144 and Zn133–O160 formed, and Zn133–F144 parted"}, {"state": "saddle 3", "is": "a saddle", "energy_eV": -1.72, "lengths_Å": {"O166–Zn131": 2.01, "Zn145–F144": 2.02, "Zn145–O160": 3.18, "Zn145–O166": 5.95, "F144–Zn131": 3.83}, "angles_deg": {"Zn145–O166–Zn131": 42, "F144–Zn131–O166": 141, "O160–Zn145–F144": 73, "O166–Zn145–F144": 68, "Zn131–F144–Zn145": 101}, "imaginary_wavenumber_per_cm": 36, "stiff_vibrations_per_cm": [1347, 1530], "bonded_neighbours_Å": {"Zn131": "F139 1.99, F122 2.06, F107 2.27, O166 2.01, O117 2.08, O160 2.10", "F144": "Zn145 2.02, Zn115 2.07", "Zn145": "O152 1.93, O146 1.99, O125 2.00, F144 2.02", "O160": "C161 1.31, Zn133 2.05, Zn131 2.10", "O166": "C164 1.27, Zn131 2.01"}, "bader_charges_e": {"Zn131": 1.46, "F144": -0.78, "Zn145": 1.4, "O160": -1.26, "O166": -1.25}, "gap_eV": {"r²SCAN+rVV10": 1.27, "HSE06-D3(BJ)": 2.1}, "dipole_e_Å": 1.11, "other_bonds_since_the_reactants": "Zn115–F144, O125–Zn145 and Zn133–O160 formed, and Zn133–F144 parted"}, {"state": "the path's end", "is": "a minimum", "energy_eV": -2.16, "lengths_Å": {"O166–Zn131": 2.05, "Zn145–F144": 1.96, "Zn145–O160": 3.99, "Zn145–O166": 5.81, "F144–Zn131": 4.65}, "stiff_vibrations_per_cm": [1350, 1513], "bonded_neighbours_Å": {"Zn131": "F139 1.98, F122 2.11, F107 2.24, O166 2.05, O117 2.05, O160 2.07", "F144": "Zn145 1.96, Zn135 1.99", "Zn145": "O152 1.92, O125 2.04, O146 2.09, F144 1.96, F137 2.15", "O160": "C161 1.30, Zn133 2.04, Zn131 2.07", "O166": "C164 1.28, Zn131 2.05, Zn112 2.26"}, "bader_charges_e": {"Zn131": 1.46, "F144": -0.77, "Zn145": 1.42, "O160": -1.25, "O166": -1.25}, "gap_eV": {"r²SCAN+rVV10": 1.61, "HSE06-D3(BJ)": 2.47}, "dipole_e_Å": 1.28, "other_bonds_since_the_reactants": "Zn112–O166, O125–Zn145, Zn129–O146, Zn131–O160, Zn133–O160, Zn135–F144 and F137–Zn145 formed, and Zn133–F144 parted"}, {"state": "the surface after the step", "is": "a minimum", "lengths_Å": {"O166–Zn131": 2.04}, "stiff_vibrations_per_cm": [1353, 1521], "bonded_neighbours_Å": {"Zn131": "F139 1.99, F122 2.12, F107 2.18, O166 2.04, O160 2.05, O117 2.08", "O160": "C161 1.30, Zn133 2.01, Zn131 2.05", "O166": "C164 1.28, Zn131 2.04"}, "bader_charges_e": {"Zn131": 1.46, "O160": -1.26, "O166": -1.25}, "gap_eV": {"r²SCAN+rVV10": 1.63, "HSE06-D3(BJ)": 2.51}, "band_edges_from_the_vacuum_eV": {"r²SCAN+rVV10": {"highest_filled": -6.56, "lowest_empty": -4.93}, "HSE06-D3(BJ)": {"highest_filled": -7.08, "lowest_empty": -4.57}}, "dipole_e_Å": 0.85, "other_bonds_since_the_reactants": "Zn131–O160 and Zn133–O160 formed"}, {"state": "the leaving gas", "is": "a molecule of ZnC₅H₇O₂F", "lengths_Å": {"Zn145–F144": 1.76}, "bonded_neighbours_Å": {"F144": "Zn145 1.76", "Zn145": "F144 1.76, O152 1.90, O146 1.90"}, "bader_charges_e": {"F144": -0.73, "Zn145": 1.37}, "homo_lumo_gap_eV": {"r²SCAN+rVV10": 3.91, "HSE06-D3(BJ)": 4.74}}]}, "structures": {"about": "Positions in Å of the reacting groups and the atoms that hold them, with the vacuum along +z. The minima and saddles are r²SCAN+rVV10's. The slab is periodic in its plane, so two bonded atoms may be printed a cell apart.", "the path's start": "F107 -1.10 4.88 15.88; Zn112 -2.99 5.51 16.06; Zn115 3.40 5.52 16.23; O117 0.66 7.18 16.45; F122 1.80 4.44 16.76; O125 3.78 7.14 17.12; Zn129 -4.21 8.35 17.48; Zn131 0.08 5.59 17.64; Zn133 2.17 7.86 17.86; Zn135 6.31 5.26 17.57; F137 6.95 6.99 18.31; F139 -0.76 3.94 18.25; F144 1.59 6.12 18.78; Zn145 0.66 7.27 20.37; O146 2.37 8.18 19.96; C147 3.45 7.96 20.65; C148 4.68 8.63 20.13; C149 3.50 7.17 21.79; C150 2.46 6.40 22.34; C151 2.77 5.53 23.53; O152 1.26 6.33 21.93; H153 5.54 8.47 20.77; H154 4.50 9.70 20.00; H155 4.91 8.21 19.14; H156 4.46 7.10 22.28; H157 3.74 5.74 23.96; H158 2.74 4.48 23.20; H159 1.99 5.65 24.28; O160 -0.43 8.88 20.70; C161 -1.68 8.80 20.89; C162 -2.33 10.01 21.48; C163 -2.45 7.64 20.63; C164 -2.03 6.55 19.89; C165 -2.89 5.34 19.78; O166 -0.87 6.52 19.29; H167 -3.41 9.91 21.53; H168 -2.08 10.87 20.85; H169 -1.92 10.20 22.47; H170 -3.46 7.62 21.00; H171 -3.08 5.07 18.74; H172 -3.85 5.49 20.28; H173 -2.36 4.50 20.22", "saddle 1": "F107 -1.11 4.78 15.88; Zn112 -3.01 5.41 16.06; Zn115 3.42 5.57 16.23; O117 0.66 7.14 16.29; F122 1.81 4.46 16.75; O125 3.64 7.25 17.04; Zn129 -4.28 8.34 17.40; Zn131 0.20 5.58 17.58; Zn133 1.93 7.97 17.57; Zn135 6.34 5.19 17.62; F137 6.83 6.99 18.23; F139 -0.79 4.07 18.34; F144 1.84 6.16 18.68; Zn145 2.70 7.07 20.24; O146 4.22 8.23 20.09; C147 5.33 7.91 20.63; C148 6.38 8.98 20.60; C149 5.60 6.69 21.28; C150 4.70 5.66 21.53; C151 5.19 4.39 22.15; O152 3.44 5.67 21.28; H153 7.39 8.60 20.74; H154 6.16 9.70 21.39; H155 6.31 9.53 19.66; H156 6.62 6.54 21.62; H157 6.20 4.48 22.54; H158 5.16 3.61 21.38; H159 4.51 4.08 22.95; O160 1.18 8.24 20.16; C161 0.21 8.28 21.01; C162 0.52 8.92 22.33; C163 -1.05 7.74 20.78; C164 -1.45 7.01 19.65; C165 -2.70 6.19 19.76; O166 -0.79 7.01 18.56; H167 -0.34 8.95 22.99; H168 0.88 9.94 22.14; H169 1.34 8.38 22.82; H170 -1.75 7.79 21.60; H171 -2.83 5.54 18.89; H172 -3.57 6.86 19.84; H173 -2.69 5.58 20.66", "saddle 2": "F107 -1.31 4.30 15.94; Zn112 -2.94 5.42 16.12; Zn115 3.36 5.55 16.24; O117 0.68 7.26 16.28; F122 1.42 4.68 16.20; O125 3.55 7.35 17.06; Zn129 -4.30 8.36 17.39; Zn131 0.61 5.73 17.75; Zn133 1.90 8.43 17.27; Zn135 6.43 5.16 17.59; F137 6.84 6.98 18.23; F139 -0.24 4.07 18.38; F144 2.88 5.02 18.17; Zn145 3.62 6.80 19.00; O146 4.57 8.50 19.45; C147 5.37 8.61 20.44; C148 6.06 9.93 20.57; C149 5.65 7.59 21.36; C150 5.11 6.31 21.36; C151 5.58 5.30 22.36; O152 4.20 5.88 20.56; H153 6.85 10.00 19.81; H154 6.53 10.07 21.54; H155 5.36 10.75 20.37; H156 6.38 7.82 22.13; H157 6.28 5.71 23.08; H158 6.06 4.48 21.81; H159 4.73 4.87 22.88; O160 1.50 7.21 19.03; C161 0.90 7.66 20.13; C162 1.77 8.38 21.09; C163 -0.44 7.47 20.40; C164 -1.39 6.84 19.55; C165 -2.76 6.59 20.10; O166 -1.16 6.50 18.36; H167 1.21 8.77 21.93; H168 2.28 9.20 20.57; H169 2.55 7.70 21.46; H170 -0.79 7.82 21.36; H171 -3.34 5.97 19.41; H172 -3.28 7.54 20.25; H173 -2.69 6.10 21.07", "saddle 3": "F107 -1.07 4.77 15.90; Zn112 -2.93 5.44 16.12; Zn115 3.51 5.52 16.39; O117 0.61 7.21 16.24; F122 1.73 4.58 16.77; O125 3.64 7.37 17.12; Zn129 -4.41 8.33 17.36; Zn131 0.17 5.67 17.57; Zn133 1.87 8.20 17.39; Zn135 6.45 4.96 17.64; F137 6.65 6.87 18.19; F139 -0.62 4.03 18.37; F144 3.87 5.11 18.39; Zn145 4.43 6.99 18.92; O146 4.95 8.86 19.34; C147 5.76 9.13 20.29; C148 6.29 10.53 20.34; C149 6.17 8.22 21.29; C150 5.74 6.90 21.42; C151 6.25 6.06 22.56; O152 4.92 6.30 20.65; H153 6.61 10.85 19.35; H154 7.13 10.63 21.03; H155 5.49 11.20 20.64; H156 6.87 8.59 22.02; H157 6.94 6.60 23.20; H158 6.73 5.18 22.15; H159 5.40 5.71 23.15; O160 1.24 6.92 18.87; C161 0.78 7.23 20.05; C162 1.79 7.79 21.00; C163 -0.53 7.04 20.43; C164 -1.59 6.66 19.58; C165 -2.95 6.42 20.17; O166 -1.48 6.53 18.32; H167 1.35 8.10 21.94; H168 2.27 8.66 20.53; H169 2.57 7.05 21.18; H170 -0.77 7.22 21.47; H171 -3.42 5.59 19.65; H172 -3.56 7.31 20.01; H173 -2.90 6.22 21.24", "the path's end": "F107 -1.11 4.65 15.95; Zn112 -2.95 5.53 16.36; Zn115 3.60 5.58 16.41; O117 0.63 7.12 16.22; F122 1.92 4.56 16.95; O125 3.68 7.40 17.15; Zn129 -4.47 8.48 17.50; Zn131 0.17 5.59 17.52; Zn133 1.86 8.17 17.43; Zn135 6.33 4.83 17.83; F137 6.87 6.80 18.18; F139 -0.46 3.95 18.42; F144 4.67 5.51 18.70; Zn145 4.91 7.45 18.78; O146 6.16 9.13 18.78; C147 6.23 9.95 19.78; C148 7.20 11.08 19.70; C149 5.50 9.81 20.96; C150 4.64 8.77 21.31; C151 4.02 8.80 22.68; O152 4.32 7.78 20.58; H153 7.33 11.44 18.67; H154 8.17 10.74 20.07; H155 6.87 11.92 20.31; H156 5.65 10.59 21.70; H157 4.65 9.33 23.40; H158 3.83 7.78 23.02; H159 3.06 9.32 22.62; O160 0.95 7.00 18.83; C161 0.34 7.34 19.93; C162 1.12 8.18 20.87; C163 -0.93 6.91 20.25; C164 -1.87 6.31 19.38; C165 -3.14 5.80 19.97; O166 -1.69 6.20 18.12; H167 0.56 8.43 21.76; H168 1.42 9.10 20.36; H169 2.04 7.66 21.13; H170 -1.27 7.10 21.26; H171 -3.51 4.96 19.38; H172 -3.89 6.60 19.92; H173 -3.01 5.52 21.01", "the deeper bound state": "O117 0.35 6.71 16.15; F122 2.03 4.36 16.77; O126 -0.55 9.91 17.13; Zn130 3.66 11.21 17.70; Zn131 0.57 5.63 17.68; Zn133 3.10 7.41 18.72; F139 -0.78 4.37 18.26; F144 1.13 7.94 18.56; Zn145 0.79 9.81 18.65; O146 3.98 7.22 20.41; C147 4.07 6.16 21.10; C148 5.15 6.16 22.14; C149 3.26 5.01 20.96; C150 2.28 4.79 20.01; C151 1.51 3.51 20.03; O152 1.98 5.65 19.09; H153 5.10 5.30 22.80; H154 5.09 7.09 22.72; H155 6.11 6.17 21.62; H156 3.46 4.20 21.65; H157 0.45 3.72 20.19; H158 1.87 2.84 20.81; H159 1.58 3.00 19.06; O160 -0.39 10.14 20.13; C161 -0.49 11.28 20.69; C162 -1.66 11.44 21.60; C163 0.41 12.35 20.51; C164 1.52 12.41 19.68; C165 2.39 13.61 19.74; O166 1.87 11.46 18.84; H167 -1.64 10.65 22.36; H168 -2.57 11.29 21.02; H169 -1.69 12.42 22.09; H170 0.21 13.24 21.08; H171 2.48 14.08 18.76; H172 3.40 13.31 20.05; H173 1.99 14.35 20.42"}, "notes_on_the_results": {"doubts": ["The path's start lies 0.48 eV above the adsorbed complex. No path up to it was converged, so a higher saddle may lie there.", "In saddle 1 the molecule comes within 2.3 Å of its periodic image, so the values are those of a crowded layer.", "At saddle 1 none of the step's own bonds is clearly forming or breaking: each is either well beyond a bond's length or little changed by the unstable mode, in which H168 moves most. So it's either a very loose saddle or that of another motion on the way, such as a group's turning. Values that rest on it are this path's, and a better path may lie lower.", "A second try's path, which wasn't taken, has its top 0.6 eV lower in r²SCAN+rVV10, so there may be an easier way.", "This path leaves the surface 0.71 eV above its lowest form, so its reaction energy, and any rise to its products, overstate what the exchange has to cost."]}, "run_times": ["search for a molecule's low forms with the learned potential OrbMol-v2, 2 runs (16 to 29 atoms): 131 to 490 s each on 8 vCPUs (AMD EPYC).", "search for the step's paths with the learned potential PET-MAD and D3(BJ), 2 runs (173 atoms): 22,090 to 22,919 s each on 16 vCPUs (AMD EPYC, Intel Xeon).", "r²SCAN+rVV10 relaxation, with the learned potential PET-MAD choosing the steps, 21 runs (144 to 173 atoms): 44 to 806 s each on 16 vCPUs (AMD EPYC, AMD EPYC 9755, Intel Xeon, Intel Xeon 6975P-C, Intel Xeon Platinum 8259CL).", "r²SCAN+rVV10 single point, with a search for lower electronic states, 32 runs (144 to 173 atoms): 85 to 451 s each on 16 vCPUs (AMD EPYC, AMD EPYC 9755, Intel Xeon, Intel Xeon 6975P-C, Intel Xeon Platinum 8259CL).", "r²SCAN+rVV10 relaxation of a molecule in the DFT code, with the learned potential PET-MAD choosing the steps (29 atoms): 57 s on 16 vCPUs (Intel Xeon).", "r²SCAN+rVV10 single point of a molecule in the DFT code, with a search for lower electronic states, 3 runs (16 to 29 atoms): 31 to 149 s each on 16 vCPUs (AMD EPYC, Intel Xeon).", "r²SCAN+rVV10 search for saddles and their ends in the DFT code, with the learned potential PET-MAD choosing the steps, 4 runs (173 atoms): 2,185 to 8,373 s each on 16 vCPUs (AMD EPYC, Intel Xeon, Intel Xeon 6975P-C).", "r²SCAN+rVV10 relaxation of a molecule in the DFT code, with the learned potential PET-MAD choosing the steps, 3 runs (16 atoms): 38 to 69 s each on 8 vCPUs (AMD EPYC, AMD EPYC 9755, Intel Xeon).", "r²SCAN+rVV10 single point of a molecule in the DFT code, with a search for lower electronic states, 3 runs (16 atoms): 45 to 93 s each on 8 vCPUs (AMD EPYC, AMD EPYC 9755).", "rev-vdW-DF2 single point of a molecule in the DFT code, with a search for lower electronic states, 3 runs (16 to 29 atoms): 24 to 41 s each on 16 vCPUs (AMD EPYC, Intel Xeon 6975P-C).", "RPBE single point of a molecule in the DFT code, with a search for lower electronic states, 3 runs (16 to 29 atoms): 15 to 17 s each on 16 vCPUs (AMD EPYC).", "HSE06-D3(BJ) single point of a molecule in the DFT code, with a search for lower electronic states, 3 runs (16 to 29 atoms): 12 s each on one H100.", "rev-vdW-DF2 single point of a molecule in the DFT code, with a search for lower electronic states, 2 runs (16 atoms): 31 to 53 s each on 8 vCPUs (AMD EPYC, AMD EPYC 9755).", "RPBE single point of a molecule in the DFT code, with a search for lower electronic states, 2 runs (16 atoms): 22 to 25 s each on 8 vCPUs (AMD EPYC, AMD EPYC 9755).", "rev-vdW-DF2 single point, with a search for lower electronic states, 5 runs (144 to 173 atoms): 48 to 160 s each on 16 vCPUs (AMD EPYC, AMD EPYC 9755).", "RPBE single point, with a search for lower electronic states, 5 runs (144 to 173 atoms): 33 to 127 s each on 16 vCPUs (AMD EPYC, AMD EPYC 9755, Intel Xeon 6975P-C).", "HSE06-D3(BJ) single point, with a search for lower electronic states (144 atoms): 15 s on one H200.", "rev-vdW-DF2 single points on 8 structures in the DFT code, with a search for lower electronic states (173 atoms): 979 s on 16 vCPUs (Intel Xeon).", "RPBE single points on 8 structures in the DFT code, with a search for lower electronic states (173 atoms): 1,642 s on 16 vCPUs (Intel Xeon).", "HSE06-D3(BJ) single points on 8 structures in the DFT code, with a search for lower electronic states (173 atoms): 164 s on one H100.", "r²SCAN+rVV10 force constants by finite differences in the DFT code, 17 runs (29 to 173 atoms): 313 to 4,530 s each on 16 vCPUs (AMD EPYC, AMD EPYC 9755, Intel Xeon, Intel Xeon 6975P-C, Intel Xeon Platinum 8259CL).", "r²SCAN+rVV10 force constants by finite differences in the DFT code, 2 runs (16 atoms): 154 to 224 s each on 8 vCPUs (AMD EPYC, AMD EPYC 9755).", "rev-vdW-DF2 single points on 4 structures in the DFT code, with a search for lower electronic states (173 atoms): 557 s on 16 vCPUs (AMD EPYC 9755).", "RPBE single points on 4 structures in the DFT code, with a search for lower electronic states (173 atoms): 399 s on 16 vCPUs (AMD EPYC 9755).", "HSE06-D3(BJ) single points on 4 structures in the DFT code, with a search for lower electronic states (173 atoms): 79 s on one H100.", "search for bound states with the learned potential PET-MAD and D3(BJ) (173 atoms): 379 s on 16 vCPUs (Intel Xeon).", "HSE06-D3(BJ) single point, with a search for lower electronic states, 4 runs (157 to 173 atoms): 19 to 26 s each on one H100.", "ωB97M-V single point, with a search for lower electronic states, 3 runs (157 to 173 atoms): 38 to 45 s each on one H100.", "search for low forms with the learned potential PET-MAD and D3(BJ), 4 runs (141 to 157 atoms): 2,327 to 4,819 s each on 16 vCPUs (AMD EPYC, Intel Xeon).", "search for low forms with the learned potential PET-MAD and D3(BJ) (144 atoms): 1,918 s on 32 vCPUs (AMD EPYC).", "ωB97M-V single point, with a search for lower electronic states (144 atoms): 29 s on one H200.", "r²SCAN+rVV10 relaxation of a molecule in the DFT code, with the learned potential OrbMol-v2 choosing the steps, 2 runs (16 to 29 atoms): 26 to 203 s each on 16 vCPUs (AMD EPYC).", "HSE06-D3(BJ) single point of a molecule in the DFT code, with a search for lower electronic states, 2 runs (16 to 29 atoms): 13 to 16 s each on one H200.", "ωB97M-V single point of a molecule in the DFT code, with a search for lower electronic states, 2 runs (16 to 29 atoms): 20 to 28 s each on one H200."]}